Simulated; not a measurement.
{"formula": "ZnCO3", "space_group": "R-3c", "property": "relaxed structure and ground state", "method": {"name": "revPBE", "program": "dft", "in_general": "The crystal is relaxed with density functional theory in a plane-wave PAW code, using revPBE, a GGA functional, with spin. DFT starts from a learned potential's guess (PET-MAD or PET-OMat) where that lies near the starting structure, and from the starting structure too where the guess goes far. A few collinear magnetic orders are tried wherever a moment survives, and the relaxation keeps the starting symmetry unless such an order lowers it. All this is at 0 K, for perfectly ordered crystals, without zero-point energy, spin–orbit coupling, a Hubbard U or long-range dispersion forces."}, "values": {"volume_Å3_per_atom": 10.1, "density_g_per_cm3": 4.12, "formation_energy_eV_per_atom": -1.272, "band_gap_eV": 3.54, "least_direct_gap_eV": 4.46, "magnetic_order": "none"}, "structure": {"cell": {"a": 4.747, "c": 15.536}, "sites": [["Zn", "6b", 0, 0, 0], ["C", "6a", 0, 0, 0.25], ["O", "18e", 0.2736, 0, 0.25]], "relaxed_in": "revPBE", "starting_structure": "a measured one from the Crystallography Open Database", "before_relaxation": {"space_group": "R-3c", "cell": {"a": 4.653, "c": 15.025}, "sites": [["Zn", "6b", 0, 0, 0], ["C", "6a", 0, 0, 0.25], ["O", "18e", 0.2764, 0, 0.25]]}}, "measured": ["Measured at an unlisted temperature: a = 4.653 Å and c = 15.025 Å (American Mineralogist 46, 1283, 1961; COD 9000099). The relaxed volume is 7.6% larger. In the measured cell, the relaxed fractional coordinates put every atom within 0.02 Å of its measured place."], "notes_on_the_results": {"notes": ["Relaxed ZnCO₃: space group R-3c, 10 atoms in the primitive cell, 10.10 Å³ per atom, 4.12 g/cm³", "Neighbours: Zn has 6 O at 2.17 Å [ZnO₆ octahedron]. C has 3 O at 1.30 Å. O has 1 C at 1.30 Å and 2 Zn at 2.17 Å. The shortest Zn–Zn distance is 3.77 Å.", "Formation energy: −1.272 eV per atom, from hcp Zn (space group P6_3/mmc), graphite (space group P6_3/mmc) and O₂ molecules.", "Magnetism: no moments survive from a start with parallel spins.", "Band gap (revPBE): 3.54 eV, indirect, from the zone-boundary point k = (0, 0.5, 1) to a point near k = (0, 0, 0.79). The least direct gap is 4.46 eV, at Γ. Here k is in the reciprocal axes of the conventional cell."]}, "run_times": {"this_calculation": ["revPBE single point, 2 runs (10 atoms): 2 s (432 k-points) and 4 s (100 k-points, spin-polarised) on 4 vCPUs (AMD EPYC).", "revPBE relaxation (10 atoms, 100 k-points, 8 steps): 9 s on 4 vCPUs (AMD EPYC).", "revPBE single point with band energies, 3 runs (10 atoms, 108 k-points): from 1 s (bands at 6 k-points) to 3 s (bands at 91 k-points) on 4 vCPUs (AMD EPYC), summing to 6 s.", "Together these used 84 vCPU-seconds."]}}